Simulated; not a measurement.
{"formula": "SnAsN", "space_group": "P2_1/c", "property": "Mössbauer parameters", "of": {"nucleus": "119Sn"}, "method": {"name": "r²SCAN+rVV10", "program": "dft", "known_error": "In our tests its isomer shifts missed 27 measured ones by 0.12 mm/s on average, and its splittings were typically a quarter off, and too large for tin(II)."}, "notes": ["The parameters are for atoms at rest. Velocities are for the γ ray of 23.87 keV. The splitting has the sign of eQVzz, for the excited level's tabulated quadrupole moment Q of −132 mb (Stone, IAEA, INDC(NDS)-0833, 2021).", "The isomer shift is against CaSnO₃ or SnO₂, from the density at the nucleus by a straight line that is fitted to the measured shifts of 27 sites. How well it ranks similar crystals hasn't been tested.", "Spin–orbit coupling is left out, which can move the gradients at and beside Sn. In our tests it moved some heavy elements' by next to nothing, and Bi's in Bi₂Se₃ by over half."], "structure": {"cell": {"a": 9.722, "b": 3.973, "c": 7.932, "beta": 100.54}, "sites": [["Sn", "4e", 0.1193, 0.2502, 0.4016], ["As", "4e", 0.1688, 0.7493, 0.163], ["N", "4e", 0.4785, 0.0966, 0.4533]], "relaxed_in": "r²SCAN+rVV10", "starting_structure": "a calculated one from the Alexandria database"}, "values": {"sites": {"Sn": {"isomer_shift_mm_per_s": 2.53, "quadrupole_splitting_mm_per_s": 0.04, "Vzz_1e21_V_per_m2": -0.5, "asymmetry": 0.7, "Vzz_axis": "towards a neighbouring As"}}}, "ground_state": {"method": "r²SCAN+rVV10", "program": "dft", "energy_above_hull_meV_per_atom": 105, "magnetic_order": "none"}, "notes_on_the_results": {"notes": ["At Sn, a coarser mesh of k-points changes the quadrupole splitting by 0.01 mm/s.", "By Löwdin's projections, Sn's valence shell holds 1.56 s and 2.09 p electrons, of which the p orbital along the axis of Vzz holds 0.68 electrons, and the two across it 0.71 each on average. These counts move charge from anions to cations, so they compare only between sites with like neighbours, and to about 0.03 electron. In our tests an imbalance of under 0.2 electron followed the gradient poorly. In a few test crystals an s electron was worth about +3.6 mm/s of shift, and a p electron −0.4."]}, "run_times": {"this_property": ["r²SCAN+rVV10 single point with electric field gradients, 2 runs (12 atoms): 17 s (300 k-points) and 25 s (616 k-points) on 16 vCPUs (AMD EPYC).", "r²SCAN+rVV10 single point (12 atoms, 300 k-points): 19 s on 16 vCPUs (AMD EPYC).", "Together these used 16 vCPU-minutes."]}}